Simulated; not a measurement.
{"formula": "Ag4ZnIn2", "space_group": "C2/m", "property": "Bader charges", "method": {"name": "r²SCAN, with Bader's analysis of the density", "program": "our DFT code", "known_error": "In our tests on over 100 crystals, our DFT code's and VASP's mean charges of an element differed by 0.01 e in the median, and by about 0.3 e at most, in perchlorates, where our DFT code's match a calculation with all the electrons."}, "notes": ["A Bader charge is not an oxidation state: in a salt it's usually smaller, and in an alloy it also counts how the atoms share the space.", "Our own script averages the atoms' charges, and gives any maximum of the density on a bond between two like atoms of a non-metal or metalloid to those atoms.", "Electrons between the atoms, as in an electride, count as an atom's unless the density has a maximum there."], "values": {"mean_charges_e": {"Ag": -0.21, "Zn": 0.24, "In": 0.3}, "mean_basin_volumes_Å3": {"Ag": 19.0, "Zn": 15.2, "In": 21.6}}, "structure": {"cell": {"a": 11.88, "b": 3.045, "c": 7.452, "beta": 93.84}, "sites": [["Ag", "4i", 0.078, 0, 0.3671], ["Ag", "4i", 0.3244, 0, 0.9002], ["Zn", "2a", 0, 0, 0], ["In", "4i", 0.3498, 0, 0.3106]], "relaxed_in": "r²SCAN", "starting_structure": "a calculated one from the Alexandria database"}, "ground_state": {"method": "r²SCAN", "program": "our DFT code", "energy_above_hull_meV_per_atom": 65, "magnetic_order": "none"}, "run_times": {"this_property": ["Our DFT code, r²SCAN single point with Bader charges (7 atoms, 768 k-points): 14 s on 16 vCPUs (AMD EPYC)."]}}